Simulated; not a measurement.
{"formula": "FrCoO2", "space_group": "Cmcm", "property": "refractive index and optical absorption", "method": {"name": "r²SCAN+U by independent particles, moved to HSE06's gap, without excitons, local fields, phonons or spin–orbit coupling", "program": "dft", "known_error": "We have no test on magnets, and in our tests on 54 other crystals with direct gaps over 1.2 eV, it missed the refractive index measured below the gap by 3% on average."}, "notes": ["In a magnet one shift for all transitions is crude, and those within an ion's own shell, which colour many such crystals, are missing.", "The onsets share the error of HSE06's gap. In our tests on 44 magnetic insulators of 3d metals, HSE06 missed the measured gap, mostly an edge of absorption, by 0.7 eV on average, and was usually too wide.", "Coordinates of k are in the reciprocal axes of the conventional cell.", "The remaining notes are on the crystal's structure and ground state.", "Nearly all the compounds of Fr from which the hull is built are copies of like elements' compounds, so a missing competing phase is likelier than usual.", "In our tests on oxides, the gap in r²SCAN with a U missed measured ones by 0.5 eV on average, and was about as often too wide as too narrow.", "r²SCAN+U can choose the wrong magnetic order, or give one to a crystal that really has none."], "caution": "The crystal's structure or ground state is in some doubt; see the notes after the results.", "structure": {"cell": {"a": 5.51, "b": 12.431, "c": 5.454}, "sites": [["Fr", "4c", 0, 0.1851, 0.25], ["Co", "4c", 0, 0.4985, 0.25], ["O", "8f", 0, 0.4019, 0.5028]], "relaxed_in": "r²SCAN+U (U = 2.3 eV on Co)", "starting_structure": "a guess, made by putting other elements into another crystal's structure, with its cell estimated from like compounds, by learned potentials and a fit to DFT's volumes"}, "values": {"refractive_index_at_long_wavelengths": 1.82, "electronic_permittivity": 3.32, "refractive_index_at_589_nm": 1.88, "refractive_index_at_589_nm_by_polarisation": {"along a": 1.66, "along b": 1.91, "along c": 2.04}, "birefringence_at_long_wavelengths": 0.327, "birefringence_at_589_nm": 0.383, "abbe_number": 21, "onset_of_direct_absorption_at_1_per_μm_eV": 3.82, "onset_above_band_gap_eV": 0.05, "onset_of_direct_absorption_at_10_per_μm_eV": 3.87, "direct_absorption_at_589_nm_per_μm": 0, "efficiency_of_an_ideal_solar_cell_0.5_μm_thick_by_direct_absorption_percent": 0.2}, "ground_state": {"method": "r²SCAN+U", "program": "dft", "energy_above_hull_meV_per_atom": 17, "magnetic_order": "antiferromagnetic"}, "notes_on_the_results": {"notes": ["Every transition is moved up by 1.50 eV, which makes the least direct gap 3.82 eV, as in HSE06. The band gap in HSE06 is 3.76 eV, and without phonons nothing is absorbed between the two.", "The transition across r²SCAN+U's least direct gap, at the zone-boundary point k = (0, 0, 0.5), is weak: its Kane energy 2|p|²/m is 0.17 eV, as a mean over polarisations (0.00 along a, 0.50 along b and 0.00 along c). The first transition at that point whose mean Kane energy is 1 eV or more lies 1.13 eV higher. But absorption is strong just above that gap, so the transition across the least direct gap doesn't describe the edge.", "Some polarisation reaches 1 per μm at 3.82 eV, and at 4.91 eV all of them do, a spread of 1.10 eV. By axis, it is first reached at 4.91 eV along a, 3.82 eV along b and 4.51 eV along c.", "Up to 11 eV, the mean ε₂, smoothed by 0.1 eV, has 6 peaks, of which the lowest in energy and the most prominent are 0.71 at 3.9 eV, 5.1 at 4.9 eV, 2.9 at 7.8 eV and 2.1 at 9.3 eV.", "The remaining notes are on the crystal's structure and ground state.", "The crystal's relaxation began in space group C2/c with 8 atoms in the primitive cell, and ended within 0.03 Å of the higher symmetry of space group Cmcm.", "The crystal lies 17 meV per atom above another structure of this formula, one built by analogy with a form of CsCoO₂, in space group Cmce."]}, "run_times": {"this_property": ["HSE06 single point with band energies (8 atoms, 48 k-points, bands at 7 k-points, spin-polarised): 58 s on 16 vCPUs (Intel Xeon).", "r²SCAN+U single point with independent-particle optics, 2 runs (8 atoms, 240 k-points, spin-polarised): 2.5 min (1 k-point for the optics, 25 empty bands) and 20 min (46 empty bands, k·p interpolation between the k-points) on 16 vCPUs (Intel Xeon).", "Together these used 6.2 vCPU-hours."]}}